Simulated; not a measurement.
{"fragment": "CCHCHCHC", "formula": "C5H3", "covered_by": "Al*, 16 in the cell, or 15.6 a nm²", "face": "IrAl(110)", "about": "Part of a network of reactions for the thermal atomic layer deposition of IrAl on itself. The slab was cut from the crystal at rev-vdW-DF2's lattice (a = 3.006 Å), and is 6.5 Å thick, with its lowest 50% of atoms held and Al and Ir outermost. In rev-vdW-DF2 it had the lowest surface energy, by only 1 to 3%, of 8 endings of 5 low-index faces that aren't polar, each in its smallest cell, at chemical potentials midway between those of the film's equilibria with its two neighbouring solids. In rev-vdW-DF2's tests of this slab with Cl, CO and an adatom, a finer k-mesh than the energies' moved an energy of adsorption by up to 0.04 eV (2.2%), a wider cell (where the site was the same) by 0.02 eV (1.0%), and more held layers by 0.08 eV (4.1%), where the percentages are of those energies' mean size.", "method": "Plane-wave PAW DFT in our DFT code. rev-vdW-DF2 made the structures and vibrations, from starts that learned potentials proposed, and r²SCAN+rVV10, optB88-vdW and RPBE are single points on those structures. optB88-vdW is close kin to rev-vdW-DF2, so their agreement shows little. RPBE has no dispersion, so it binds large fragments too weakly, to the slab and to each other. A star marks what is adsorbed. Energies are electronic, with no zero-point energy unless they say so. PET-MAD ran with D3 dispersion. The slab is Al32Ir32, with its lowest 32 atoms held, in a cell of 1.02 nm² by 25 Å, with a dipole correction. Its k-mesh is 2×2 shifted for structures and 3×3 for energies, which are extrapolated from a Gaussian smearing of 0.2 eV. Each energy had a search for lower electronic states. rev-vdW-DF2's also tested for a magnet, and the other methods have spin only where it found one. In a bond or a structure the slab's atoms are marked (s) and the layer's (l), and z is from the slab's highest atom under the layer alone. Atoms count as bonded within 1.22 times the sum of their covalent radii plus 0.1 Å, and hollows of different stacking aren't told apart. Wavenumbers are with the slab held still, so by the reduced mass the stretch of a bond to one of its atoms is too low, by up to about half where that atom is much the lighter. The layer is held still too, so the stretch of a heavy atom's bond to one of its light atoms can be several times too low. The layer serves as the surface. Its atoms stay near their places in the lowest arrangement found in which all touch the slab, and none of the slab's moves by over about 1.8 Å. Each energy is taken against that layer alone. Whatever the equation names is added to the whole layer. Whether such a layer would form, or last at a process's temperature, isn't tested here.", "the_layer_alone_in_rev-vdW-DF2": {"copies_by_their_bonds": {"Al to 1 Al and 2 Ir": 8, "Al to 2 Al and 1 Ir": 8}, "contacts_of_bonding_length_between_copies": {"Al–Al": 48}}, "known_errors": ["Against 9 binding energies of H, O and small molecules on Ru, Rh and Ir, derived from measurements, the mean absolute error was 0.33 eV (29% of the mean size) in rev-vdW-DF2, 0.49 (43%) in r²SCAN+rVV10, 0.33 (29%) in optB88-vdW and 0.29 (25%) in RPBE. In rev-vdW-DF2, all of them were too strong. RPBE's error is mostly that of NH₃ and two alkanes, which it binds too weakly or not at all. In rev-vdW-DF2, 7 differences between them of over 0.2 eV (0.61 on average) were 25% off, and 100% had the right sign. So rev-vdW-DF2 missed our pass mark (0.2 eV and 25%, with differences under 50% off and 85% right in sign). Trends between faces are barely tested. No measured case had a halogen, a precursor or a large ligand, or was on Mo or a compound.", "That check is of clean faces. Among spectators only two values were checked, water's binding among O on Ru and CO's barrier to burning among O on Rh (with 0.44 of a layer, against the measured 0.5), and the mean absolute error was 0.18 eV (20% of the mean size) in rev-vdW-DF2, 0.33 (37%) in r²SCAN+rVV10, 0.18 (21%) in optB88-vdW and 0.27 (30%) in RPBE. These are too few for a pass.", "A lower arrangement may exist. A fragment that is no step's reactant has seldom had such a start.", "Of 161 random states and tops on covered faces, a search twice as long from another seed found one lower by over 0.1 eV for 29 (18%), by 1.12 eV at most, and only a higher one for 25. It found one for 1 of the 2 that had none.", "In 14 random cases with no spin in the narrower cells, VASP's r²SCAN+rVV10 gave the saddles' heights over their two ends within 0.008 eV of this program's on average (1.0% of their mean size), and 0.04 eV at worst."], "search": "The learned potential PET-MAD relaxed 112 starts, and then 96 changes to the lowest. Another learned potential relaxed the lowest again, with more starts. DFT relaxed 5 of the proposed structures.", "reaction": "5 CH4(g) → CCHCHCHC* + 8.5 H2(g)", "its_energy_eV": {"covered": {"rev-vdW-DF2": 5.9, "r²SCAN+rVV10": 6.49, "optB88-vdW": 5.7, "RPBE": 7.38, "range": "1.68 eV, 26% of their mean size (0.79 eV without RPBE)", "signs": "agree"}, "clean": {"rev-vdW-DF2": 5.67, "r²SCAN+rVV10": 6.3, "optB88-vdW": 5.76, "RPBE": 7.06}}, "rise_from_the_clean_face_eV": {"rev-vdW-DF2": 0.23, "r²SCAN+rVV10": 0.19, "optB88-vdW": -0.06, "RPBE": 0.32, "range": "0.38 eV, 190% of their mean size (0.29 eV without RPBE)", "signs": "differ"}, "in_rev-vdW-DF2": {"bonded": "C to 3 Al; C to 4 Al", "bonded_on_the_clean_face": "C to 1 Al and 2 Ir (×2)", "bonds_to_the_slab_Å": {"C1–Al(l)": [1.95, 2.03, 2.03], "C8–Al(l)": [2.06, 2.06, 2.12, 2.12]}, "own_bonds_Å": {"C1–C2": 1.4, "C2–H3": 1.1, "C2–C4": 1.42, "C4–H5": 1.09, "C4–C6": 1.38, "C6–H7": 1.1, "C6–C8": 1.47}, "bader_charge_e": "not given, as its basins were doubtful", "work_function_eV": {"the_layer_alone": 4.38, "with_it": 4.02}, "wavenumbers_cm-1": "96 151 194 302 342 393 456 505 506 567 735 842 878 937 940 1073 1228 1263 1352 1414 1496 2946 2986 3057", "structure_Å": "C1 0.00 0.00 3.60; C2 -0.40 0.29 4.91; H3 0.18 -0.12 5.75; C4 -1.52 1.07 5.30; H5 -1.67 1.19 6.38; C6 -2.43 1.72 4.49; H7 -3.21 2.28 5.02; C8 -2.51 1.77 3.03; Al(l) 0.01 -1.78 2.62; Al(l) -0.97 0.68 2.06; Al(l) 1.68 0.58 2.62; Al(l) -1.48 3.38 2.25; Al(l) -3.68 0.27 2.25; Al(l) -4.03 2.85 2.01"}, "run_times": ["a search for a fragment's layers with the learned potential PET-MAD (84 atoms): 885 s on 16 vCPUs (AMD EPYC).", "anneals by molecular dynamics, and relaxations with a learned potential, and not DFT (80 atoms): 128 s on one shared H100.", "relaxations with a learned potential, and not DFT, 2 runs (80 to 88 atoms): 1 to 31 s each on one shared H100.", "rev-vdW-DF2 relaxation of a slab in our DFT code, 9 runs (80 to 88 atoms): 44 to 155 s each on 16 vCPUs (AMD EPYC, Intel Xeon).", "rev-vdW-DF2 single point on a slab in our DFT code, with a search for lower electronic states, 5 runs (80 to 88 atoms): 15 to 254 s each on 16 vCPUs (AMD EPYC, Intel Xeon).", "a search for a fragment's poses with the learned potential PET-MAD (88 atoms): 880 s on 16 vCPUs (Intel Xeon).", "r²SCAN+rVV10 single point on a slab in our DFT code, with a search for lower electronic states, 2 runs (80 to 88 atoms): 114 to 367 s each on 16 vCPUs (AMD EPYC, Intel Xeon).", "optB88-vdW single point on a slab in our DFT code, with a search for lower electronic states, 2 runs (80 to 88 atoms): 30 to 35 s each on 16 vCPUs (AMD EPYC).", "RPBE single point on a slab in our DFT code, with a search for lower electronic states, 2 runs (80 to 88 atoms): 28 to 76 s each on 16 vCPUs (AMD EPYC, Intel Xeon).", "rev-vdW-DF2 force constants of an adsorbate by finite differences in our DFT code, 2 runs (88 atoms): 317 to 582 s each on 16 vCPUs (AMD EPYC, Intel Xeon)."]}